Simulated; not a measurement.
{"formula": "SrCuCoF6", "space_group": "C2", "property": "relaxed structure and formation energy", "method": {"name": "r²SCAN+U (U = 2.3 eV on Co)", "program": "dft", "known_error": "On oxides and halides with a U in our tests, it missed measured formation enthalpies by 0.03 eV per atom and volumes by 1% on average. Its competing phases and elements may have used any of our builds. Put on one zero, their energies agreed within 0.13 meV per atom in nine of ten, but about one magnetic run in fifty ended in another state."}, "notes": ["A learned potential took the relaxation's first steps, and DFT finished it. No distortion of lower symmetry was looked for, except any that an order of spins or orbitals brings, so the crystal may be unstable against one.", "The hull is built from a list of measured and predicted phases of these elements, in the same method. Most of those were relaxed by a learned potential and then loosely by DFT, which in a few left the potential's cell as it was.", "The energies of the metals with a U, and of O₂, F₂ and Cl₂, each have a shift that is fitted to measured formation enthalpies.", "In our tests on fluorides of Cr and Co, the method favoured the metal's higher valence by about 0.2 eV per metal atom, which bears on the energy above the hull.", "A label such as F1 counts that element's sites, in the structure's order.", "The formation energy is relative to fcc Sr (ferromagnetic in r²SCAN, unlike the real metal; the moments lower that metal by about 8 meV per Sr atom), fcc Cu, Co's fitted energy and F₂'s fitted energy.", "Our list of phases has no other structure of this formula, so none was compared.", "Its gap is called direct or indirect in the zone of the magnetic cell, which is twice as large as the crystal's primitive cell and folds its bands.", "r²SCAN+U can choose the wrong magnetic order, or give one to a crystal that really has none."], "caution": "Some of these results are doubtful; see the notes after them.", "structure": {"cell": {"a": 5.507, "b": 8.934, "c": 5.215, "beta": 92.59}, "sites": [["Sr", "2a", 0, 0, 0], ["Cu", "2b", 0, 0.3243, 0.5], ["Co", "2b", 0, 0.6647, 0.5], ["F", "4c", 0.1437, 0.4845, 0.7025], ["F", "4c", 0.1693, 0.8066, 0.7412], ["F", "4c", 0.178, 0.1738, 0.6942]], "relaxed_in": "r²SCAN+U (U = 2.3 eV on Co)", "before_relaxation": {"source": "a calculated one from the Alexandria database", "space_group": "P312", "cell": {"a": 5.396, "c": 5.222}, "sites": [["Sr", "1a", 0, 0, 0], ["Cu", "1d", "1/3", "2/3", 0.5], ["Co", "1f", "2/3", "1/3", 0.5], ["F", "6l", 0.3617, 0.0008, 0.2863]]}}, "values": {"formation_energy_eV_per_atom": -2.787, "energy_above_hull_meV_per_atom": 47, "band_gap_eV": 1.4, "gap_is_direct": false, "least_direct_gap_eV": 1.42, "density_g_per_cm3": 4.2, "volume_Å3_per_atom": 14.24, "magnetic_order": "antiferromagnetic", "kind_of_order_is_decided_in_this_method": true, "net_moment_μB_per_formula_unit": 0.0, "dimensions_of_bonding": 3, "is_polar": true, "nearest_neighbours_Å": {"Cu–F": 1.92, "Co–F": 1.99, "Sr–F": 2.41}, "neighbours": {"Sr": "6 F (2 at 2.41, 2 at 2.45 and 2 at 2.46 Å) [SrF₆ octahedron, angles 85 to 102°]", "Cu": "6 F (2 at 1.92, 2 at 1.93 and 2 at 2.27 Å) [CuF₆ octahedron, uneven bonds, angles 81 to 94°]", "Co": "6 F (2 at 1.99, 2 at 2.06 and 2 at 2.08 Å) [CoF₆ octahedron, angles 77 to 101°]", "F1": "1 Cu at 1.93 Å, 1 Co at 2.06 Å (Cu–F–Co 99°) and 1 Sr at 2.45 Å", "F2": "1 Co at 1.99 Å, 1 Cu at 2.27 Å and 1 Sr at 2.41 Å", "F3": "1 Cu at 1.92 Å, 1 Co at 2.08 Å (Cu–F–Co 101°) and 1 Sr at 2.46 Å"}, "shortest_distances_of_other_pairs_Å": {"Cu–Co": 3.04, "Sr–Cu": 3.9, "Sr–Co": 3.97}, "lowest_mixture_of_other_formulas": [{"formula": "SrCuF4", "space_group": "I4/mcm", "share_of_atoms": 0.667, "formation_energy_eV_per_atom": -3.069, "structure_is_from": "the Materials Project"}, {"formula": "CoF2", "space_group": "P4_2/mnm", "share_of_atoms": 0.333, "formation_energy_eV_per_atom": -2.363, "structure_is_from": "the Materials Project"}], "energy_above_that_mixture_meV_per_atom": 47}, "notes_on_the_results": {"notes": ["The crystal's relaxation began in space group P312 with 9 atoms in the primitive cell, and didn't keep that symmetry.", "Through its 6 F, Sr shares corners with 6 Cu and 6 Co. Through its 6 F, Cu shares edges with 3 Co, and corners with 6 Sr. Through its 6 F, Co shares edges with 3 Cu, and corners with 6 Sr.", "Occupations of the d shells' natural orbitals, out of 1 for each spin, with U = 2.3 eV on Co: Co, majority 1.00 × 5 and minority 1.00 × 2, 0.09, 0.08, 0.03.", "The electrons with a U may settle in several states, and this is the lowest that a search found in this cell.", "The crystal has moments on Cu, which has no U, and in our tests on such compounds the gap in r²SCAN+U was typically a third of HSE06's."]}, "run_times": {"relaxation_and_ground_state": ["The learned potential PET-OMat, first guess at the structure, which DFT may not use (9 atoms): 10 s on 4 vCPUs (AMD EPYC).", "r²SCAN+U single point (9 atoms, 81 k-points, spin-polarised): 26 s on 4 vCPUs (AMD EPYC).", "r²SCAN+U search for the lowest filling of the orbitals, 3 runs (spin-polarised, light settings): from 16 s (18 atoms, 12 k-points) to 82 s (9 atoms, 3×3×3 k-mesh) on 4 vCPUs (AMD EPYC), summing to 2.6 min.", "r²SCAN+U single point, 19 runs: from 9 s (9 atoms, 72 k-points, light settings) to 25 s (18 atoms, 48 k-points, spin-polarised, light settings) on 4 vCPUs (AMD EPYC), summing to 5.7 min.", "r²SCAN+U single point, 10 runs (spin-polarised): from 11 s (18 atoms, 40 k-points, light settings) to 28 s (18 atoms, 150 k-points) on 16 vCPUs (AMD EPYC), summing to 3.0 min.", "r²SCAN+U relaxation, 4 runs (spin-polarised): from 15 s (9 atoms, 72 k-points, 8 steps) to 61 s (18 atoms, 150 k-points, 5 steps) on 16 vCPUs, summing to 2.2 min.", "r²SCAN+U single point with band energies, 2 runs (18 atoms, 150 k-points, spin-polarised): 27 s (bands at 21 k-points) and 44 s (bands at 95 k-points) on 16 vCPUs (AMD EPYC).", "Together these used 2.3 vCPU-hours."]}}